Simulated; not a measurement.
{"formula": "Tl3PbIn3Br8", "space_group": "R-3m", "property": "relaxed structure and formation energy", "method": {"name": "r²SCAN+rVV10", "program": "dft"}, "notes": ["A learned potential took the relaxation's first steps, and DFT finished it. No distortion of lower symmetry was looked for, except any that an order of spins or orbitals brings, so the crystal may be unstable against one.", "The values with spin–orbit coupling rest on a further run, with no atom moved. All the others leave it out. In our tests on four compounds of Pb, formation energies lay 0.12 eV per atom below measured enthalpies on average without the coupling, and 0.03 below with it.", "The hull is built from a list of measured and predicted phases of these elements, in the same method. Most of those were relaxed by a learned potential and then loosely by DFT, which in a few left the potential's cell as it was.", "Without spin–orbit coupling, which lowers free atoms of Tl, Pb, Bi and Po, the cohesive energy is too high.", "A label such as Br1 counts that element's sites, in the structure's order.", "The formation energy is relative to hcp Tl, fcc Pb, fcc In and solid Br₂.", "Our list of phases has no other structure of this formula, so none was compared.", "With spin–orbit coupling a gap in r²SCAN+rVV10 is usually too narrow, so it needn't be nearer the real one than the gap without."], "caution": "Some of these results are doubtful; see the notes after them.", "values": {"formation_energy_eV_per_atom": -0.829, "energy_above_hull_meV_per_atom": 68, "cohesive_energy_eV_per_atom": 2.83, "band_gap_eV": 1.79, "gap_is_direct": true, "least_direct_gap_eV": 1.79, "density_g_per_cm3": 5.3, "volume_Å3_per_atom": 37.69, "magnetic_order": "none", "formation_energy_with_spin_orbit_eV_per_atom": -0.772, "band_gap_with_spin_orbit_eV": 1.66, "least_direct_gap_with_spin_orbit_eV": 1.66, "dimensions_of_bonding": 3, "is_polar": false, "nearest_neighbours_Å": {"Pb–Br": 3.05, "In–Br": 3.27, "Tl–Br": 3.29}, "neighbours": {"Tl": "6 Br (2 at 3.29 and 4 at 3.30 Å) [TlBr₆ octahedron, angles 82 to 98°]", "Pb": "6 Br at 3.05 Å [PbBr₆ octahedron]", "In": "6 Br (2 at 3.27 and 4 at 3.28 Å) [InBr₆ octahedron, angles 82 to 98°]", "Br1": "3 In at 3.27 Å and 3 Tl at 3.29 Å", "Br2": "1 Pb at 3.05 Å, 2 In at 3.28 Å and 2 Tl at 3.30 Å"}, "lowest_mixture_of_other_formulas": [{"formula": "Tl3PbBr5", "space_group": "P2_12_12_1", "share_of_atoms": 0.6, "formation_energy_eV_per_atom": -1.0, "structure_is_from": "the Materials Project"}, {"formula": "InBr", "space_group": "Cmcm", "share_of_atoms": 0.4, "formation_energy_eV_per_atom": -0.741, "structure_is_from": "the Materials Project"}], "energy_above_that_mixture_meV_per_atom": 68}, "structure": {"cell": {"a": 9.26, "c": 22.836}, "sites": [["Tl", "9d", 0.5, 0, 0.5], ["Pb", "3a", 0, 0, 0], ["In", "9e", 0.5, 0, 0], ["Br", "6c", 0, 0, 0.2508], ["Br", "18h", 0.1555, 0.8445, 0.077]], "relaxed_in": "r²SCAN+rVV10", "before_relaxation": {"source": "a calculated one from the Alexandria database", "space_group": "R-3m", "cell": {"a": 9.461, "c": 23.309}, "sites": [["Tl", "9d", 0.5, 0, 0.5], ["Pb", "3a", 0, 0, 0], ["In", "9e", 0.5, 0, 0], ["Br", "6c", 0, 0, 0.2511], ["Br", "18h", 0.154, 0.846, 0.0761]]}}, "notes_on_the_results": {"notes": ["Through its 6 Br, Tl shares edges with 4 Tl, 2 Pb and 4 In, and corners with 6 In. Through its 6 Br, Pb shares edges with 6 Tl and 6 In. Through its 6 Br, In shares edges with 4 Tl, 2 Pb and 4 In, and corners with 6 Tl.", "No moments survive from a start with parallel spins.", "The band gap is direct, at Γ.", "Spin–orbit coupling narrows the gap in r²SCAN+rVV10 little, if at all. In our tests on such compounds of Pb, Bi or Po, that gap was typically 20 to 30% narrower than HSE06's, which may itself be too wide."], "on_the_method": {"known_error": "On compounds with a large volume per atom in our tests, it missed measured formation enthalpies by 0.06 eV per atom and volumes by 1.7% on average. Its competing phases and elements may have used any of our builds. Put on one zero, their energies agreed within 0.13 meV per atom in nine of ten, but about one magnetic run in fifty ended in another state."}}, "run_times": {"relaxation_and_ground_state": ["The learned potential PET-MAD, first guess at the structure, which DFT may not use (15 atoms): 11 s on 4 vCPUs (AMD EPYC).", "r²SCAN+rVV10 single point, 2 runs (15 atoms, 16 k-points): 9 s and 20 s (spin-polarised) on 4 vCPUs (Intel Xeon).", "r²SCAN+rVV10 relaxation (15 atoms, 16 k-points, 5 steps): 26 s on 4 vCPUs (Intel Xeon).", "r²SCAN+rVV10 relaxation (15 atoms, 4×4×4 k-mesh, 3 steps): 7 s on 16 vCPUs (AMD EPYC).", "r²SCAN+rVV10 single point with band energies (15 atoms, 16 k-points, bands at 30 k-points): 10 s on 16 vCPUs (Intel Xeon).", "r²SCAN+rVV10 single point with band energies (15 atoms, 16 k-points, bands at 3 k-points): 22 s on 4 vCPUs (Intel Xeon).", "r²SCAN+rVV10+SOC single point with band energies, 2 runs (15 atoms, 16 k-points): 11 s (bands at 7 k-points) and 14 s (with a search for the band edges over many further k-points) on 16 vCPUs.", "Together these used 17 vCPU-minutes."]}}